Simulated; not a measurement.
{"formula": "Mg2Rh5SiB2", "space_group": "P4/mbm", "property": "optical response and colour of a metal", "method": {"name": "r²SCAN", "program": "dft", "known_error": "In our tests on 21 metals, its reflectance near 633 nm missed the measured one by 4 percentage points in the median, but by 19 to 28 in copper, TiN and AuAl₂, and in an earlier test by 38 in VN."}, "notes": ["The spectrum is that of independent particles, without local fields or spin–orbit coupling. The free electrons' damping isn't calculated, but taken as 0.1 eV. The transitions between bands are smeared by 0.1 eV, and their lifetimes, which would smooth peaks and dips, are left out.", "A reflectance is a flat surface's at normal incidence, and the colour is that of its mirror reflection in daylight. They and ε are means over polarisations. The film is free-standing and has that mean ε, and the sunlight is AM1.5G. The sphere is far smaller than the wavelength, and a value for a range is a mean over photon energy.", "The lowest plasmon is taken as the first energy at which ε₁ rises through zero with an ε₂ under 2, or under 5 if that zero is sharp. The strongest peak of energy loss can lie far higher. Over 8 eV ε₁ often grazes zero, so the plasmon can be many eV wide, and another zero could have counted. Its energy hasn't been tested against measurement."], "structure": {"cell": {"a": 9.26, "c": 2.883}, "sites": [["Mg", "4g", 0.1746, 0.6746, 0], ["Rh", "2c", 0, 0.5, 0.5], ["Rh", "8j", 0.072, 0.2093, 0.5], ["Si", "2a", 0, 0, 0], ["B", "4g", 0.3742, 0.8742, 0]], "relaxed_in": "r²SCAN", "starting_structure": "a calculated one from the Open Quantum Materials Database"}, "values": {"unscreened_plasma_energy_of_free_electrons_eV": 2.99, "least_unscreened_plasma_energy_over_polarisations_eV": 2.64, "polarisation_of_plasmon_and_onset": "along c", "lowest_plasmon_eV": 20.75, "interband_onset_eV": null, "reflectance_percent": {"450 nm": 41, "550 nm": 48, "633 nm": 47, "650 nm": 47}, "permittivity_at_633_nm": {"ε1": 4.2, "ε2": 17}, "interband_ε2": {"0.5 eV": 46, "0.75 eV": 44, "1 eV": 31, "1.25 eV": 23, "1.5 eV": 19, "2 eV": 17, "3 eV": 13, "5 eV": 7.2}, "colour_CIELAB": {"L*": 74, "a*": -2, "b*": 6, "C*": 6}, "sunlight_absorbed_by_an_opaque_piece_percent": 48, "daylight_through_a_10_nm_film_percent": 28, "width_of_hyperbolic_range_eV": 0.0, "absorption_of_a_small_sphere_in_water_um2_per_um3": {"400 to 700 nm": 16, "700 to 1350 nm": 6.4}, "mean_interband_ε2_from_800_to_2500_nm": 32}, "ground_state": {"method": "r²SCAN", "program": "dft", "energy_above_hull_meV_per_atom": 0, "magnetic_order": "none"}, "notes_on_the_results": {"notes": ["The free electrons' plasma energy is 2.99 eV (2.6 across c and 3.6 along c). The plasmon is given for light polarised along c, where the crystal conducts best. That polarisation's ε₁ first rises through zero at 0.75 eV, but with an ε₂ of 29 that is too damped to count as a plasmon. The lowest zero that is sharp, or has little loss, is the plasmon at 20.75 eV.", "Up to 8 eV, the mean ε₂ of the transitions between bands has a local peak of 8.6 at 6.9 eV. For light polarised along c, the ε₂ of the transitions between bands is already over 1 at 0.3 eV, the lowest energy that is looked at, so no onset is given. A clear window, in which it stays under 1 just above the plasmon, is looked for only where the plasmon lies under 5 eV.", "The absorption of a small sphere of it in water has no strong, clear peak between 0.5 and 5 eV, but rises to 55 μm² per μm³ by 5 eV. The sphere's plasmon needs ε₁ near −3.5 and a small ε₂.", "From 7.14 eV to 8 eV, the highest that is looked at, ε₁ is negative for one polarisation and positive for another, and that is the widest of several such stretches. But to count as hyperbolic it has to be larger in size than ε₂ in both, and no such range is 0.05 eV wide. Within that stretch it comes nearest at 7.99 eV, where ε is −0.85 + 5.8i across c and 1.8 + 6.4i along c."]}, "run_times": {"this_property": ["r²SCAN single point with independent-particle optics (20 atoms, 256 k-points, 245 bands, k·p interpolation between the k-points): 4.1 min on 4 vCPUs (AMD EPYC)."]}}